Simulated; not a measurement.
{"formula": "La2Ni4AlSi", "space_group": "P-3m1", "property": "optical response and colour of a metal", "method": {"name": "r²SCAN", "program": "dft", "known_error": "In our tests on 21 metals, its reflectance near 633 nm missed the measured one by 4 percentage points in the median, but by 19 to 28 in copper, TiN and AuAl₂, and in an earlier test by 38 in VN."}, "notes": ["The spectrum is that of independent particles, without local fields or spin–orbit coupling. The free electrons' damping isn't calculated, but taken as 0.1 eV. The transitions between bands are smeared by 0.1 eV, and their lifetimes, which would smooth peaks and dips, are left out.", "A reflectance is a flat surface's at normal incidence, and the colour is that of its mirror reflection in daylight. They and ε are means over polarisations. The film is free-standing and has that mean ε, and the sunlight is AM1.5G. The sphere is far smaller than the wavelength, and a value for a range is a mean over photon energy.", "r²SCAN misplaces the f levels of La, so the transitions from or to them are unreliable.", "The lowest plasmon is taken as the first energy at which ε₁ rises through zero with an ε₂ under 2, or under 5 if that zero is sharp. The strongest peak of energy loss can lie far higher. Over 8 eV ε₁ often grazes zero, so the plasmon can be many eV wide, and another zero could have counted. Its energy hasn't been tested against measurement."], "structure": {"cell": {"a": 4.091, "c": 9.921}, "sites": [["La", "2d", "1/3", "2/3", 0.2513], ["Ni", "2d", "1/3", "2/3", 0.5402], ["Ni", "2d", "1/3", "2/3", 0.9537], ["Al", "1a", 0, 0, 0], ["Si", "1b", 0, 0, 0.5]], "relaxed_in": "r²SCAN", "starting_structure": "a calculated one from the Open Quantum Materials Database"}, "values": {"unscreened_plasma_energy_of_free_electrons_eV": 4.4, "least_unscreened_plasma_energy_over_polarisations_eV": 2.91, "polarisation_of_plasmon_and_onset": "across c", "lowest_plasmon_eV": 12.67, "interband_onset_eV": null, "reflectance_percent": {"450 nm": 49, "550 nm": 52, "633 nm": 56, "650 nm": 56}, "permittivity_at_633_nm": {"ε1": -4.3, "ε2": 16}, "interband_ε2": {"0.5 eV": 61, "0.75 eV": 31, "1 eV": 21, "1.25 eV": 18, "1.5 eV": 20, "2 eV": 15, "3 eV": 11, "5 eV": 6.9}, "plasmonic_quality_−ε1/ε2_at_633_nm": 0.28, "colour_CIELAB": {"L*": 78, "a*": 1, "b*": 4, "C*": 4}, "sunlight_absorbed_by_an_opaque_piece_percent": 41, "daylight_through_a_10_nm_film_percent": 32, "width_of_hyperbolic_range_eV": 0.0, "absorption_of_a_small_sphere_in_water_um2_per_um3": {"400 to 700 nm": 20, "700 to 1350 nm": 6.2}, "mean_interband_ε2_from_800_to_2500_nm": 27}, "ground_state": {"method": "r²SCAN", "program": "dft", "energy_above_hull_meV_per_atom": 25, "magnetic_order": "none"}, "notes_on_the_results": {"notes": ["The free electrons' plasma energy is 4.40 eV (5.0 across c and 2.9 along c). The plasmon is given for light polarised across c, where the crystal conducts best. With the transitions between bands, the lowest plasmon lies at 12.67 eV, where that polarisation's ε₁ rises through zero and ε₂, with the free electrons' part, is 0.93.", "For light polarised across c, the ε₂ of the transitions between bands is already over 1 at 0.3 eV, the lowest energy that is looked at, so no onset is given. A clear window, in which it stays under 1 just above the plasmon, is looked for only where the plasmon lies under 5 eV.", "At 633 nm, by axis, ε is −7.1 + 17i across c and 1.2 + 14i along c. Depending on the polarisation, it reflects 61% across c and 46% along c, a contrast of 15 points.", "The absorption of a small sphere of it in water has no strong, clear peak between 0.5 and 5 eV, but rises to 68 μm² per μm³ by 5 eV. The sphere's plasmon needs ε₁ near −3.5 and a small ε₂.", "From 1.89 eV to 2.84 eV, ε₁ is negative for one polarisation and positive for another, and that is the widest of several such stretches. But to count as hyperbolic it has to be larger in size than ε₂ in both, and no such range is 0.05 eV wide. Within that stretch it comes nearest at 2.16 eV, where ε is −6.6 + 12i across c and 5.8 + 14i along c."]}, "run_times": {"this_property": ["r²SCAN single point with independent-particle optics (8 atoms, 540 k-points, 139 bands, k·p interpolation between the k-points): 76 s on 4 vCPUs (AMD EPYC)."]}}